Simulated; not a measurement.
{"formula": "C13H16AgBrN2", "space_group": "P-1", "property": "electric field gradients and quadrupole couplings", "method": {"name": "r²SCAN+rVV10", "program": "dft", "known_error": "In our tests on 74 crystals, 83 quadrupole couplings of various elements lay typically 10% from the measured ones, and within 25% four times in five, though small ones can be far off."}, "notes": ["The gradients are for atoms at rest. Vzz is the tensor's principal value of largest size. A coupling is the size of eQVzz/h, for the isotope's tabulated quadrupole moment Q (Stone, IAEA, INDC(NDS)-0833, 2021). A site's number counts its element's sites in the structure's order.", "Our tests had no ²H, and no ¹⁴N in a molecule. Where water or a CH₃, NH₃ or NH₄ group turns, a measured coupling is an average, and can be far smaller.", "The remaining notes are on the crystal's structure and ground state.", "r²SCAN+rVV10 puts Cu's and Ag's filled d levels too high, so such a compound's gap is typically 0.6 to 1.1 eV too narrow, and can close."], "caution": "Some of these results are doubtful; see the notes after them.", "values": {"sites": {"Ag": {"Vzz_1e21_V_per_m2": -23.5, "asymmetry": 0.57}, "C1": {"Vzz_1e21_V_per_m2": -3.98, "asymmetry": 0.27}, "C2": {"Vzz_1e21_V_per_m2": 2.44, "asymmetry": 0.14}, "C3": {"Vzz_1e21_V_per_m2": 2.57, "asymmetry": 0.96}, "C4": {"Vzz_1e21_V_per_m2": 2.82, "asymmetry": 0.36}, "C5": {"Vzz_1e21_V_per_m2": 3.77, "asymmetry": 0.09}, "C6": {"Vzz_1e21_V_per_m2": 3.21, "asymmetry": 0.27}, "C7": {"Vzz_1e21_V_per_m2": 2.81, "asymmetry": 0.34}, "C8": {"Vzz_1e21_V_per_m2": -2.26, "asymmetry": 0.58}, "C9": {"Vzz_1e21_V_per_m2": 0.75, "asymmetry": 0.74}, "C10": {"Vzz_1e21_V_per_m2": -2.47, "asymmetry": 0.39}, "C11": {"Vzz_1e21_V_per_m2": 0.66, "asymmetry": 0.49}, "C12": {"Vzz_1e21_V_per_m2": 2.16, "asymmetry": 0.34}, "C13": {"Vzz_1e21_V_per_m2": 0.93, "asymmetry": 0.47}, "N1": {"Vzz_1e21_V_per_m2": -5.25, "asymmetry": 0.17, "isotope": "14N", "quadrupole_coupling_size_MHz": 2.59, "highest_NQR_line_MHz": 2.05}, "N2": {"Vzz_1e21_V_per_m2": -4.62, "asymmetry": 0.2, "isotope": "14N", "quadrupole_coupling_size_MHz": 2.28, "highest_NQR_line_MHz": 1.82}, "H1": {"Vzz_1e21_V_per_m2": 2.77, "asymmetry": 0.08, "isotope": "2H", "quadrupole_coupling_size_MHz": 0.191, "highest_NQR_line_MHz": 0.147}, "H2": {"Vzz_1e21_V_per_m2": 2.79, "asymmetry": 0.09, "isotope": "2H", "quadrupole_coupling_size_MHz": 0.193, "highest_NQR_line_MHz": 0.149}, "H3": {"Vzz_1e21_V_per_m2": 2.73, "asymmetry": 0.09, "isotope": "2H", "quadrupole_coupling_size_MHz": 0.189, "highest_NQR_line_MHz": 0.146}, "H4": {"Vzz_1e21_V_per_m2": 2.63, "asymmetry": 0.07, "isotope": "2H", "quadrupole_coupling_size_MHz": 0.182, "highest_NQR_line_MHz": 0.14}, "H5": {"Vzz_1e21_V_per_m2": 2.74, "asymmetry": 0.03, "isotope": "2H", "quadrupole_coupling_size_MHz": 0.189, "highest_NQR_line_MHz": 0.143}, "H6": {"Vzz_1e21_V_per_m2": 2.79, "asymmetry": 0.03, "isotope": "2H", "quadrupole_coupling_size_MHz": 0.193, "highest_NQR_line_MHz": 0.146}, "H7": {"Vzz_1e21_V_per_m2": 2.81, "asymmetry": 0.04, "isotope": "2H", "quadrupole_coupling_size_MHz": 0.194, "highest_NQR_line_MHz": 0.148}, "H8": {"Vzz_1e21_V_per_m2": 3.02, "asymmetry": 0.1, "isotope": "2H", "quadrupole_coupling_size_MHz": 0.209, "highest_NQR_line_MHz": 0.162}, "H9": {"Vzz_1e21_V_per_m2": 2.78, "asymmetry": 0.04, "isotope": "2H", "quadrupole_coupling_size_MHz": 0.192, "highest_NQR_line_MHz": 0.146}, "H10": {"Vzz_1e21_V_per_m2": 2.72, "asymmetry": 0.03, "isotope": "2H", "quadrupole_coupling_size_MHz": 0.188, "highest_NQR_line_MHz": 0.142}, "H11": {"Vzz_1e21_V_per_m2": 2.81, "asymmetry": 0.03, "isotope": "2H", "quadrupole_coupling_size_MHz": 0.194, "highest_NQR_line_MHz": 0.147}, "H12": {"Vzz_1e21_V_per_m2": 2.71, "asymmetry": 0.03, "isotope": "2H", "quadrupole_coupling_size_MHz": 0.187, "highest_NQR_line_MHz": 0.142}, "H13": {"Vzz_1e21_V_per_m2": 2.79, "asymmetry": 0.11, "isotope": "2H", "quadrupole_coupling_size_MHz": 0.193, "highest_NQR_line_MHz": 0.15}, "H14": {"Vzz_1e21_V_per_m2": 2.8, "asymmetry": 0.04, "isotope": "2H", "quadrupole_coupling_size_MHz": 0.193, "highest_NQR_line_MHz": 0.147}, "H15": {"Vzz_1e21_V_per_m2": 2.88, "asymmetry": 0.08, "isotope": "2H", "quadrupole_coupling_size_MHz": 0.199, "highest_NQR_line_MHz": 0.153}, "H16": {"Vzz_1e21_V_per_m2": 2.78, "asymmetry": 0.02, "isotope": "2H", "quadrupole_coupling_size_MHz": 0.192, "highest_NQR_line_MHz": 0.145}, "Br": {"Vzz_1e21_V_per_m2": 15.5, "asymmetry": 0.63, "Vzz_axis": "towards a neighbouring Ag", "isotope": "79Br", "quadrupole_coupling_size_MHz": 116, "highest_NQR_line_MHz": 61.7}}}, "structure": {"cell": {"a": 8.039, "b": 9.325, "c": 10.105, "alpha": 84.2, "beta": 72.64, "gamma": 67.39}, "sites": [["Ag", "2i", 0.2432, 0.0962, 0.105], ["C", "2i", 0.0008, 0.2859, 0.1916], ["C", "2i", 0.0083, 0.1288, 0.6463], ["C", "2i", 0.0157, 0.2687, 0.434], ["C", "2i", 0.0774, 0.803, 0.4577], ["C", "2i", 0.1103, 0.6267, 0.018], ["C", "2i", 0.183, 0.1275, 0.6427], ["C", "2i", 0.1877, 0.2769, 0.4298], ["C", "2i", 0.238, 0.5368, 0.6553], ["C", "2i", 0.2644, 0.8075, 0.4503], ["C", "2i", 0.2736, 0.5084, 0.7802], ["C", "2i", 0.2772, 0.0456, 0.7513], ["C", "2i", 0.2699, 0.2024, 0.5339], ["C", "2i", 0.2777, 0.3678, 0.3215], ["N", "2i", 0.0696, 0.6622, 0.6743], ["N", "2i", 0.1258, 0.6173, 0.8717], ["H", "2i", -0.0378, 0.6754, 0.0754], ["H", "2i", 0.0627, 0.9279, 0.2694], ["H", "2i", 0.1751, 0.51, 0.0543], ["H", "2i", 0.1817, 0.6996, 0.0336], ["H", "2i", 0.1794, 0.4875, 0.3183], ["H", "2i", 0.1805, 1.0145, 0.8396], ["H", "2i", 0.2791, 0.8134, 0.5533], ["H", "2i", 0.3137, 0.4793, 0.5562], ["H", "2i", 0.2829, 0.9078, 0.3916], ["H", "2i", 0.3359, 0.1161, 0.7892], ["H", "2i", 0.3786, 0.7037, 0.3968], ["H", "2i", 0.3245, 0.3173, 0.2176], ["H", "2i", 0.3862, 0.4197, 0.8133], ["H", "2i", 0.4013, 0.3713, 0.3431], ["H", "2i", 0.405, 0.2043, 0.5311], ["H", "2i", 0.3955, 0.938, 0.7101], ["Br", "2i", 0.4458, 0.8125, 0.0447]], "relaxed_in": "r²SCAN+rVV10", "starting_structure": "a measured one from the Crystallography Open Database"}, "ground_state": {"method": "r²SCAN+rVV10", "program": "dft", "energy_above_hull_meV_per_atom": 172, "magnetic_order": "none"}, "notes_on_the_results": {"notes": ["By Löwdin's projections, Br's p orbital along the axis of Vzz holds 1.79 electrons, and the two across it 1.92 each on average. These counts move charge from anions to cations, so they compare only between sites with like neighbours, and to about 0.03 electron. In our tests an imbalance of under 0.2 electron followed the gradient poorly.", "Where the asymmetry is near 1, Vzz's sign and axis say little."]}, "run_times": {"this_property": ["r²SCAN+rVV10 single point with electric field gradients (66 atoms, 75 k-points): 34 s on 16 vCPUs (AMD EPYC).", "r²SCAN+rVV10 single point (66 atoms, 75 k-points): 39 s on 16 vCPUs (AMD EPYC).", "Together these used 19 vCPU-minutes."]}}